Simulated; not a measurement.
{"formula": "Li2PbHgF8", "space_group": "C2/m", "property": "refractive index and optical absorption", "method": {"name": "r²SCAN by independent particles, moved to HSE06's gap, without excitons, local fields, phonons or spin–orbit coupling", "program": "dft", "known_error": "In our tests on 54 crystals with direct gaps over 1.2 eV, it missed the refractive index measured below the gap by 3% on average, while Abbe numbers were about a quarter too high, and absorption near the edge was often only half the measured."}, "notes": ["If p, d or f levels of Pb and Hg form a band edge, spin–orbit coupling mixes them, which can brighten a weak or forbidden transition, though not one that parity forbids, and can shrink the spread between polarisations.", "The onsets share the error of HSE06's gap. In our tests on 150 semiconductors to which it gave 1 to 4 eV, HSE06 missed the measured gap by 0.3 eV on average, and was up to about 1 eV too narrow in ionic ones.", "The remaining notes are on the crystal's structure and ground state.", "The gap of a halide in r²SCAN is typically 25 to 35% too narrow, by our tests."], "caution": "Some of these results are doubtful; see the notes after them.", "structure": {"cell": {"a": 6.743, "b": 6.526, "c": 7.213, "beta": 93}, "sites": [["Li", "4i", 0.4834, 0, 0.2803], ["Pb", "2a", 0, 0, 0], ["Hg", "2c", 0, 0, 0.5], ["F", "4i", 0.3012, 0, 0.0147], ["F", "4i", 0.3105, 0, 0.4979], ["F", "8j", 0.0059, 0.2137, 0.2192]], "relaxed_in": "r²SCAN", "starting_structure": "a calculated one from the Alexandria database"}, "values": {"refractive_index_at_long_wavelengths": 1.59, "electronic_permittivity": 2.52, "refractive_index_at_589_nm": 1.61, "refractive_index_at_589_nm_by_polarisation": {"along b": 1.55, "along c": 1.62, "along a": 1.66}, "birefringence_at_long_wavelengths": 0.106, "birefringence_at_589_nm": 0.116, "abbe_number": 36, "onset_of_direct_absorption_at_1_per_μm_eV": 4.26, "onset_above_band_gap_eV": 0.65, "onset_of_direct_absorption_at_10_per_μm_eV": 4.54, "direct_absorption_at_589_nm_per_μm": 0, "efficiency_of_an_ideal_solar_cell_0.5_μm_thick_by_direct_absorption_percent": 0.0}, "ground_state": {"method": "r²SCAN", "program": "dft", "energy_above_hull_meV_per_atom": 58, "magnetic_order": "none"}, "notes_on_the_results": {"notes": ["Every transition is moved up by 1.27 eV, which makes the least direct gap 4.20 eV, as in HSE06. The band gap in HSE06 is 3.60 eV, and without phonons nothing is absorbed between the two.", "The transition across r²SCAN's least direct gap, at Γ, is forbidden or nearly so: its Kane energy 2|p|²/m is under 0.01 eV. The first transition at that point whose mean Kane energy is 1 eV or more lies 1.24 eV higher.", "Some polarisation reaches 1 per μm at 4.23 eV, and each has done so by 4.53 eV. But they don't all reach it at once until 5.41 eV.", "Up to 11 eV, the mean ε₂, smoothed by 0.1 eV, has peaks of 0.63 at 4.6 eV, 1.4 at 6.1 eV and 2.6 at 8.2 eV.", "Spin–orbit coupling, which is left out, narrows the least direct gap by 0.13 eV, and may move the onsets by as much."]}, "run_times": {"this_property": ["HSE06 single point with band energies (12 atoms, 75 k-points, bands at 6 k-points): 24 s on 16 vCPUs (Intel Xeon).", "r²SCAN single point with independent-particle optics (12 atoms, 100 k-points, 50-point k-mesh for the optics, 84 bands, k·p interpolation between the k-points): 25 s on 4 vCPUs (AMD EPYC).", "r²SCAN single point with independent-particle optics (12 atoms, 100 k-points, 1 k-point for the optics, 20 empty bands): 9 s on 4 vCPUs (AMD EPYC).", "Together these used 8.7 vCPU-minutes."]}}